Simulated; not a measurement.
{"formula": "BaHCl", "space_group": "P4/nmm", "property": "elastic stiffness", "method": {"name": "r²SCAN, from the stresses under strains of about 1% with the atoms relaxed, at 0 K", "program": "dft", "known_error": "In our tests of r²SCAN on semiconductors and insulators without moments, the bulk modulus was typically 6% from the measured one (167 crystals), and the shear modulus 4%, mostly too high (57)."}, "notes": ["The constants are the independent ones, in Voigt's notation, with x along a and y in the plane of a and b.", "The first three moduli are a polycrystal's, as Hill's means of Reuss's and Voigt's bounds, and they give the sound speeds and the Debye temperature. The hydrostatic bulk modulus is a single crystal's, in the limit of zero pressure. The minimum conductivity is Cahill's estimate of what vibrations alone would carry in the same solid fully disordered, at high temperature, and isn't the crystal's.", "An elastically stable crystal can still have unstable vibrations.", "The remaining notes are on the crystal's structure and ground state.", "The gap in r²SCAN is typically 20 to 30% too narrow, by our tests."], "values": {"bulk_modulus_GPa": 35.9, "shear_modulus_GPa": 19.2, "young_modulus_GPa": 48.9, "poisson_ratio": 0.27, "elastically_stable": true, "elastic_constants_GPa": {"C11": 66.2, "C12": 20.9, "C13": 26.0, "C33": 47.4, "C44": 19.9, "C66": 22.7}, "density_g_per_cm3": 4.12, "hydrostatic_bulk_modulus_GPa": 35.6, "bulk_modulus_bounds_GPa": [35.6, 36.2], "shear_modulus_bounds_GPa": [18.8, 19.6], "universal_anisotropy_index": 0.25, "bulk_over_shear_modulus": 1.87, "young_moduli_along_x_y_z_GPa": [51.1, 51.1, 31.9], "linear_compressibilities_along_x_y_z_per_TPa": [7.71, 7.71, 12.6], "longitudinal_sound_speed_km_per_s": 3.86, "transverse_sound_speed_km_per_s": 2.16, "mean_sound_speed_km_per_s": 2.4, "debye_temperature_K": 250, "minimum_lattice_thermal_conductivity_W_per_m_K": 0.56}, "measured": ["Measured: density 4.08 g/cm³ (PbClF type, 298 K).", "Measured: density 4.15 g/cm³ (PbFCl type)."], "structure": {"origin_choice": 2, "cell": {"a": 4.401, "c": 7.233}, "sites": [["Ba", "2c", 0.25, 0.25, 0.2075], ["H", "2a", 0.75, 0.25, 0], ["Cl", "2c", 0.25, 0.25, 0.654]], "relaxed_in": "r²SCAN", "starting_structure": "a measured one from the Crystallography Open Database"}, "ground_state": {"method": "r²SCAN", "program": "dft", "energy_above_hull_meV_per_atom": 0, "magnetic_order": "none"}, "run_times": {"this_property": ["r²SCAN relaxation in a fixed cell for the elastic constants, 4 runs (6 atoms, 128 k-points): from 10 s to 11 s (both of those: 4 steps) on 4 vCPUs (AMD EPYC), summing to 43 s."]}}